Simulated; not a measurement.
{"formula": "CsCoTiSe3", "space_group": "P2_1/m", "property": "effective masses", "method": {"name": "r²SCAN+rVV10 without spin–orbit coupling or phonons, as the bare bands' conductivity masses, averaged over each edge's carriers at 300 K", "program": "The DFT code and BoltzTraP2 26.3.1", "known_error": "We have no test on magnets, whose masses depend strongly on the functional."}, "notes": ["A carrier's mass is the harmonic mean over directions.", "The distance to the next band is the least at one k-point, among the states within 0.1 eV of the edge.", "The moments are held in their order, which a real crystal may have lost at 300 K. Another order, even of nearly the same energy, can halve or double a heavy mass.", "Coordinates of k are in the reciprocal axes of the conventional cell.", "The remaining notes are on the crystal's structure and ground state.", "A non-collinear magnetic order, of which none was calculated, may be lower.", "r²SCAN's large moments can open a gap in a chalcogenide or pnictide of Fe, Co or Ni that is really a metal, as FeSe is, though a real gap may also be over twice as wide.", "r²SCAN+rVV10 can choose the wrong magnetic order, or give one to a crystal that really has none.", "r²SCAN puts the magnetic metals Cr, Fe and Co too low in energy beside many of their compounds, so this crystal's energy above the hull may be too high."], "caution": "Some of these results are doubtful; see the notes after them.", "structure": {"cell": {"a": 9.114, "b": 3.745, "c": 9.983, "beta": 117.19}, "sites": [["Cs", "2e", 0.013, 0.25, 0.2623], ["Co", "2e", 0.5307, 0.25, 0.6093], ["Ti", "2e", 0.4681, 0.25, 0.1614], ["Se", "2e", 0.3479, 0.25, 0.8663], ["Se", "2e", 0.6593, 0.25, 0.4406], ["Se", "2e", 0.7386, 0.25, 0.8628]], "relaxed_in": "r²SCAN+rVV10", "starting_structure": "a calculated one from the Alexandria database"}, "values": {"electron_mass_mₑ": 1.2, "electron_masses_by_direction_mₑ": {"along b": 0.51, "at 9° from c": 2.0, "at 9° from the normal to the bc plane": 11}, "electron_density_of_states_mass_mₑ": 1.9, "effective_density_of_conduction_states_at_300_K_per_cm3": 6.4e+19, "conduction_bottom_at": "zone-boundary point k = (0, 0, 0.5)", "distance_to_the_next_conduction_band_of_its_spin_eV": 0.07, "hole_mass_mₑ": 2.6, "hole_masses_by_direction_mₑ": {"along b": 1.7, "along c": 2.0, "normal to the bc plane": 18}, "hole_density_of_states_mass_mₑ": 4.3, "effective_density_of_valence_states_at_300_K_per_cm3": 2.2e+20, "valence_top_at": "near k = (0.03, 0.07, −0.01)", "distance_to_the_next_valence_band_of_its_spin_eV": 0.11}, "ground_state": {"method": "r²SCAN+rVV10", "program": "dft", "energy_above_hull_meV_per_atom": 9, "magnetic_order": "antiferromagnetic"}, "notes_on_the_results": {"notes": ["HSE06 puts the valence top at Γ, so the holes' masses may differ from these.", "The gap of these bands, 0.38 eV, is well under HSE06's, 0.86, but HSE06 can overstate the gaps of such compounds, so either may be the nearer.", "The real crystal may be a metal, without these band edges.", "The remaining notes are on the crystal's structure and ground state.", "Against the structure on which the magnetic orders were first compared, the lowest one's relaxation strains the crystal by up to 1.1% and shifts atoms by up to 0.12 Å."]}, "run_times": {"this_property": ["r²SCAN+rVV10 single point with band energies, 6 runs (12 atoms, 144 k-points, spin-polarised): from 33 s (bands at 1 k-point) to 5.0 min (bands at 320 k-points) on 16 vCPUs, summing to 10 min.", "BoltzTraP2, band interpolation and Boltzmann transport (12 atoms, 10 bands, 501 irreducible k-points): 6 s on 4 vCPUs (AMD EPYC).", "Together these used 2.8 vCPU-hours."]}}